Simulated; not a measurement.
{"formula": "CrTa2S6", "space_group": "C2/m", "property": "relaxed structure and formation energy", "method": {"name": "r²SCAN+rVV10", "program": "dft", "known_error": "On layered crystals in our tests, it missed measured formation enthalpies by 0.08 eV per atom and volumes by 1.9% on average. Its competing phases and elements may have used one too. Put on one zero, their energies agreed within 0.13 meV per atom in nine of ten, but about one magnetic run in fifty ended in another state."}, "notes": ["A learned potential took the relaxation's first steps, and DFT finished it. No distortion of lower symmetry was looked for, except any that an order of spins or orbitals brings, so the crystal may be unstable against one.", "The values with spin–orbit coupling rest on a further run, with no atom moved and the spins started along c. All the others leave it out.", "The hull is built from a list of measured and predicted phases of these elements, in the same method. Most of those were relaxed by a learned potential and then loosely by DFT, which in a few left the potential's cell as it was.", "In our tests the cohesive energies of 22 transition metals missed by 0.4 eV per atom on average, and a compound carries its elements' errors in proportion.", "The states at the Fermi level are averaged over about 0.1 eV.", "A label such as S1 counts that element's sites, in the structure's order.", "The formation energy is relative to antiferromagnetic bcc Cr, bcc Ta and orthorhombic S₈.", "Our list of phases has no other structure of this formula, so none was compared.", "Without a U, r²SCAN+rVV10 can turn an insulating sulfide or selenide with moments into a metal, as r²SCAN did GaV₄S₈ in our tests, though most such metals had no gap in HSE06 either.", "r²SCAN+rVV10 can give a metal moments that are too large, or that the real one lacks, and can choose the wrong order."], "caution": "Some of these results are doubtful; see the notes after them.", "values": {"formation_energy_eV_per_atom": -1.115, "energy_above_hull_meV_per_atom": 10, "cohesive_energy_eV_per_atom": 5.44, "band_gap_eV": 0.0, "states_at_fermi_level_per_eV_per_atom": 0.26, "unenhanced_sommerfeld_coefficient_mJ_per_K2_per_mol_of_atoms": 0.61, "density_g_per_cm3": 5.64, "volume_Å3_per_atom": 19.85, "magnetic_order": "ferromagnetic", "kind_of_order_is_decided_in_this_method": false, "net_moment_μB_per_formula_unit": 2.53, "formation_energy_with_spin_orbit_eV_per_atom": -1.112, "band_gap_with_spin_orbit_eV": 0.0, "states_at_fermi_level_with_spin_orbit_per_eV_per_atom": 0.26, "dimensions_of_bonding": 2, "is_polar": false, "nearest_neighbours_Å": {"Ta–S": 2.36, "Cr–S": 2.4}, "neighbours": {"Cr": "6 S (2 at 2.40 and 4 at 2.41 Å) [CrS₆ octahedron, angles 86 to 94°]", "Ta": "6 S at 2.36 to 2.55 Å [TaS₆ octahedron, angles 86 to 94°]", "S1": "1 Cr at 2.40 Å and 2 Ta at 2.45 Å", "S2": "3 Ta (2 at 2.47 and 1 at 2.55 Å)", "S3": "1 Ta at 2.36 Å and 2 Cr at 2.41 Å"}, "shortest_distances_of_other_pairs_Å": {"Cr–Ta": 3.28, "Cr–Cr": 3.39, "Ta–Ta": 3.39}, "lowest_mixture_of_other_formulas": [{"formula": "CrTaS4", "space_group": "C2", "share_of_atoms": 0.667, "formation_energy_eV_per_atom": -1.084, "structure_is_by_analogy": true}, {"formula": "TaS2", "space_group": "P6_3/mmc", "share_of_atoms": 0.333, "formation_energy_eV_per_atom": -1.209, "structure_is_from": "the Materials Project"}], "energy_above_that_mixture_meV_per_atom": 10}, "structure": {"cell": {"a": 15.433, "b": 3.39, "c": 7.177, "beta": 107.93}, "sites": [["Cr", "2a", 0, 0, 0], ["Ta", "4i", 0.3422, 0, 0.6749], ["S", "4i", 0.1631, 0, 0.0832], ["S", "4i", 0.169, 0, 0.5812], ["S", "4i", 0.5029, 0, 0.7643]], "relaxed_in": "r²SCAN+rVV10", "before_relaxation": {"source": "a calculated one from the Alexandria database", "space_group": "C2/m", "cell": {"a": 16.668, "b": 3.396, "c": 7.695, "beta": 114.27}, "sites": [["Cr", "2a", 0, 0, 0], ["Ta", "4i", 0.3444, 0, 0.681], ["S", "4i", 0.1558, 0, 0.0887], ["S", "4i", 0.1749, 0, 0.5672], ["S", "4i", 0.4988, 0, 0.7775]]}}, "notes_on_the_results": {"notes": ["Through its 6 S, Cr shares edges with 2 Cr and 4 Ta. Through its 6 S, Ta shares edges with 2 Cr and 4 Ta.", "The strongest bonds, judged by their lengths, form layers, and the shortest contact between those is S–S at 3.63 Å.", "The magnetic order is undecided, since the lowest states are too close to rank with confidence.", "Its electrons could fill whole bands, but these overlap the next by at least 1.48 eV."]}, "run_times": {"relaxation_and_ground_state": ["The learned potential PET-OMat, first guess at the structure, which DFT may not use (9 atoms): 10 s on 4 vCPUs (AMD EPYC).", "r²SCAN+rVV10 single point, 8 runs: from 8 s (9 atoms, 192 k-points, light settings) to 39 s (18 atoms, 96 k-points, spin-polarised, light settings) on 4 vCPUs, summing to 3.0 min.", "r²SCAN+rVV10 single point, 5 runs (spin-polarised, light settings): from 7 s (18 atoms, 96 k-points) to 30 s (36 atoms, 60 k-points) on 16 vCPUs (AMD EPYC), summing to 79 s.", "r²SCAN+rVV10 single point, 4 runs (spin-polarised, light settings): from 3 s (9 atoms, 240 k-points) to 4 s (36 atoms, 60 k-points) on one H100 GPU, summing to 13 s.", "r²SCAN+rVV10 relaxation, 6 runs (spin-polarised): from 17 s (9 atoms, 525 k-points, 5 steps) to 2.8 min (36 atoms, 160 k-points, 5 steps) on 16 vCPUs (AMD EPYC), summing to 5.8 min.", "r²SCAN+rVV10 relaxation (9 atoms, 225 k-points, spin-polarised, 7 steps): 34 s on 4 vCPUs (AMD EPYC 9R45).", "r²SCAN+rVV10 single point with band energies (9 atoms, 640 k-points, bands at 386 k-points, spin-polarised): 20 s on 16 vCPUs (AMD EPYC).", "r²SCAN+rVV10 single point with density of states (9 atoms, 108 k-points, 864-point k-mesh for the density of states, spin-polarised): 20 s on 16 vCPUs (Intel Xeon).", "r²SCAN+rVV10+SOC single point with density of states (9 atoms, 108 k-points, 864-point k-mesh for the density of states): 12 s on one H100 GPU.", "Together these used 2.3 vCPU-hours and 25 s of an H100."]}}